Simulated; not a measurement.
{"formula": "CuGaSe2", "space_group": "I-42d", "property": "the elastic constants, and the bulk, shear and Young's moduli", "method": {"name": "small strains, starting from the crystal as relaxed in OFR2", "program": "VASP 6.6.1", "run_in": "OFR2", "as_run": ["VASP strained the relaxed crystal, in OFR2."], "in_general": "The cell is strained slightly along each independent direction, its atoms are relaxed, and the elastic constants are read from the stresses, in the ground state's own method and magnetic order. The moduli are Hill's means for a dense polycrystal at 0 K. They say how a perfect crystal gives at first, and nothing of when it yields or breaks. Our DFT code, VASP or ABINIT gives the forces and stresses, and our own scripts fit the constants to them. Outside our DFT code they also relax the atoms, and they correct VASP's stress for its cutoff."}, "notes": ["VASP strained the relaxed crystal, in OFR2."], "structure": {"cell": {"a": 5.571, "c": 11.054}, "sites": [["Cu", "4a", 0, 0, 0], ["Ga", "4b", 0, 0, 0.5], ["Se", "8d", 0.2436, 0.25, 0.125]], "relaxed_in": "OFR2", "starting_structure": "a measured one from the Crystallography Open Database"}, "values": {"bulk_modulus_in_GPa": 72, "shear_modulus_in_GPa": 31, "Young's_modulus_in_GPa": 82}, "notes_on_the_results": {"notes": ["Elastic constants in GPa (atoms relaxed under strains of about 1%, x along a and y in the plane of a and b): C₁₁ = 98.1, C₁₂ = 58.7, C₁₃ = 59.2, C₃₃ = 97.3, C₄₄ = 42.6, C₆₆ = 43.1.", "A polycrystal, by Hill's mean: bulk modulus 72.0 GPa, shear modulus 31.1 GPa, Young's modulus 81.6 GPa, Poisson's ratio 0.31."]}, "run_times": {"this_calculation": ["The learned potential PET-OMat, finite-difference Hessian to precondition DFT's relaxation, 4 runs (8 atoms): 18 s each on 4 vCPUs (AMD EPYC), summing to 72 s.", "VASP, OFR2 relaxation in a fixed cell for the elastic constants, 4 runs (8 atoms, 12×12×12 k-mesh, 3 steps): 5.4 to 17 min each on 32 vCPUs, summing to 43 min.", "Together these used 23 vCPU-hours."]}}